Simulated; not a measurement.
{"formula": "KBiS2", "space_group": "R-3m", "property": "electric field gradients and quadrupole couplings", "method": {"name": "r²SCAN+rVV10", "program": "dft", "known_error": "In our tests on 74 crystals, 83 quadrupole couplings of various elements lay typically 10% from the measured ones, and within 25% four times in five, though small ones can be far off."}, "notes": ["The gradients are for atoms at rest. Vzz is the tensor's principal value of largest size. A coupling is the size of eQVzz/h, for the isotope's tabulated quadrupole moment Q (Stone, IAEA, INDC(NDS)-0833, 2021, and for Bi arXiv:2503.19488). The gradients are calculated with harder PAW data than usual, which can change the gradients at elements other than Bi by about a tenth.", "Spin–orbit coupling is left out, which can move the gradients at and beside Bi. In our tests it moved some heavy elements' by next to nothing, and Bi's in Bi₂Se₃ by over half.", "The remaining notes are on the crystal's structure and ground state.", "Without spin–orbit coupling, the gap in r²SCAN+rVV10 of a compound of Pb, Bi or Po can be far wider than the real one, as it is in PbTe and Bi₂Te₃.", "With spin–orbit coupling a gap in r²SCAN+rVV10 is usually too narrow, so it needn't be nearer the real one than the gap without."], "caution": "The crystal's structure or ground state is in some doubt; see the notes after the results.", "structure": {"cell": {"a": 4.105, "c": 22.032}, "sites": [["K", "3a", 0, 0, 0], ["Bi", "3b", 0, 0, 0.5], ["S", "6c", 0, 0, 0.2382]], "relaxed_in": "r²SCAN+rVV10", "starting_structure": "a measured one from the Crystallography Open Database"}, "values": {"sites": {"K": {"Vzz_1e21_V_per_m2": -1.51, "asymmetry": 0.0, "isotope": "39K", "quadrupole_coupling_size_MHz": 2.2, "highest_NQR_line_MHz": 1.1}, "Bi": {"Vzz_1e21_V_per_m2": 2.84, "asymmetry": 0.0, "Vzz_axis": "along c", "isotope": "209Bi", "quadrupole_coupling_size_MHz": 29.0, "highest_NQR_line_MHz": 4.83}, "S": {"Vzz_1e21_V_per_m2": -0.97, "asymmetry": 0.0, "isotope": "33S", "quadrupole_coupling_size_MHz": 1.62, "highest_NQR_line_MHz": 0.811}}}, "ground_state": {"method": "r²SCAN+rVV10", "program": "dft", "energy_above_hull_meV_per_atom": 0, "magnetic_order": "none"}, "notes_on_the_results": {"notes": ["By Löwdin's projections, Bi's p orbital along the axis of Vzz holds 0.71 electrons, and the two across it 0.71 each on average. These counts move charge from anions to cations, so they compare only between sites with like neighbours, and to about 0.03 electron. In our tests an imbalance of under 0.2 electron followed the gradient poorly.", "The remaining notes are on the crystal's structure and ground state.", "Learned potentials relaxed some other structures of this formula and put them higher, and DFT didn't calculate them, so one may still be lower."]}, "run_times": {"this_property": ["r²SCAN+rVV10 single point with electric field gradients (4 atoms, 392 k-points, 800 eV cutoff): 11 s on 4 vCPUs (AMD EPYC).", "r²SCAN+rVV10 single point (4 atoms, 392 k-points): 7 s on 4 vCPUs (AMD EPYC).", "Together these used 72 vCPU-seconds."]}}